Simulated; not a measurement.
{"formula": "BaCaLaSbO6", "space_group": "P-1", "property": "Mössbauer parameters", "of": {"nucleus": "121Sb"}, "method": {"name": "r²SCAN", "program": "dft", "known_error": "In our tests its isomer shifts missed 16 measured ones by 0.5 mm/s on average, and its quadrupole couplings missed 83 measured ones of various elements, three of them Sb's, by 10% in the median."}, "notes": ["The parameters are for atoms at rest. Velocities are for the γ ray of 37.13 keV. The coupling is eQVzz, for the ground level's tabulated quadrupole moment Q of −543 mb (Stone, IAEA, INDC(NDS)-0833, 2021). A site's number counts its element's sites in the structure's order.", "The isomer shift is against InSb, from the density at the nucleus by a straight line that is fitted to the measured shifts of 16 sites. In our tests that line put InSb itself at +0.47 mm/s, and not at zero. How well it ranks similar crystals hasn't been tested.", "Spin–orbit coupling is left out, which can move the gradients at and beside Sb. In our tests it moved some heavy elements' by next to nothing, and Bi's in Bi₂Se₃ by over half.", "The remaining notes are on the crystal's structure and ground state.", "The gap in r²SCAN is typically 20 to 30% too narrow, by our tests."], "values": {"sites": {"Sb1": {"isomer_shift_mm_per_s": 7.94, "quadrupole_coupling_mm_per_s": 1.99, "Vzz_1e21_V_per_m2": -4.54, "asymmetry": 0.39, "Vzz_axis": "towards a neighbouring O"}, "Sb2": {"isomer_shift_mm_per_s": 8.03, "quadrupole_coupling_mm_per_s": 1.8, "Vzz_1e21_V_per_m2": -4.1, "asymmetry": 0.4, "Vzz_axis": "at 13° to its shortest bond (to O)"}}, "mean_isomer_shift_mm_per_s": 7.99}, "structure": {"cell": {"a": 5.957, "b": 5.987, "c": 8.541, "alpha": 90.33, "beta": 90.42, "gamma": 90.24}, "sites": [["Ba", "2i", 0.0082, 0.5271, 0.75], ["Ca", "2i", 0.4984, 0.9698, 0.2452], ["La", "1a", 0, 0, 0], ["La", "1h", 0.5, 0.5, 0.5], ["Sb", "1b", 0, 0, 0.5], ["Sb", "1e", 0.5, 0.5, 0], ["O", "2i", 0.1009, 0.9871, 0.2741], ["O", "2i", 0.1787, 0.2767, 0.5256], ["O", "2i", 0.2218, 0.3202, 0.9846], ["O", "2i", 0.2752, 0.8256, 0.5644], ["O", "2i", 0.3323, 0.7823, 0.9431], ["O", "2i", 0.4473, 0.5695, 0.2269]], "relaxed_in": "r²SCAN", "starting_structure": "a calculated one from the Alexandria database"}, "ground_state": {"method": "r²SCAN", "program": "dft", "energy_above_hull_meV_per_atom": 75, "magnetic_order": "none"}, "notes_on_the_results": {"notes": ["By Löwdin's projections, Sb1's valence shell holds 0.98 s and 1.80 p electrons, of which the p orbital along the axis of Vzz holds 0.60 electrons, and the two across it 0.60 each on average; Sb2's valence shell holds 0.97 s and 1.80 p electrons, of which the p orbital along the axis of Vzz holds 0.60 electrons, and the two across it 0.60 each on average. These counts move charge from anions to cations, so they compare only between sites with like neighbours, and to about 0.03 electron. In our tests an imbalance of under 0.2 electron followed the gradient poorly. In a few test crystals an s electron was worth about −19 mm/s of shift, and a p electron +1."]}, "run_times": {"this_property": ["r²SCAN single point with electric field gradients (20 atoms, 140 k-points): 15 s on 16 vCPUs (AMD EPYC).", "r²SCAN single point (20 atoms, 140 k-points): 30 s on 16 vCPUs (AMD EPYC).", "Together these used 12 vCPU-minutes."]}}